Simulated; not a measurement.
{"formula": "K3Nb(O2)4", "space_group": "I-42m", "property": "relaxed structure and formation energy", "method": {"name": "r²SCAN", "program": "dft", "known_error": "On oxides and halides in our tests, it missed measured formation enthalpies by 0.07 eV per atom and volumes by 1% on average. Its competing phases and elements may have used one too. Put on one zero, their energies agreed within 0.13 meV per atom in nine of ten, but about one magnetic run in fifty ended in another state."}, "notes": ["A learned potential took the relaxation's first steps, and DFT finished it. No distortion of lower symmetry was looked for, except any that an order of spins or orbitals brings, so the crystal may be unstable against one.", "The hull is built from a list of measured and predicted phases of these elements, in the same method. Most of those were relaxed by a learned potential and then loosely by DFT, which in a few left the potential's cell as it was.", "In our tests the cohesive energies of 22 transition metals missed by 0.4 eV per atom on average, and a compound carries its elements' errors in proportion.", "A label such as K1 counts that element's sites, in the structure's order.", "The formation energy is relative to bcc K, bcc Nb and O₂ molecules.", "Our list of phases has no other structure of this formula, so none was compared.", "In a wide-gap oxide of Ti, V, Nb, Ta, Mo or W, the gap in r²SCAN is typically 0 to 15% below the measured edge of absorption, by our tests."], "structure": {"cell": {"a": 6.814, "c": 7.749}, "sites": [["K", "2a", 0, 0, 0], ["K", "4d", 0, 0.5, 0.25], ["Nb", "2b", 0, 0, 0.5], ["O", "8i", 0.1402, 0.1402, 0.309], ["O", "8i", 0.2127, 0.2127, 0.478]], "relaxed_in": "r²SCAN", "before_relaxation": {"source": "a calculated one from the Materials Project", "space_group": "I-42m", "cell": {"a": 6.836, "c": 7.746}, "sites": [["K", "2a", 0, 0, 0], ["K", "4d", 0, 0.5, 0.25], ["Nb", "2b", 0, 0, 0.5], ["O", "8i", 0.1422, 0.1422, 0.3075], ["O", "8i", 0.2144, 0.2144, 0.4783]]}}, "values": {"formation_energy_eV_per_atom": -1.537, "energy_above_hull_meV_per_atom": 95, "cohesive_energy_eV_per_atom": 4.18, "band_gap_eV": 3.3, "gap_is_direct": false, "least_direct_gap_eV": 3.43, "density_g_per_cm3": 3.12, "volume_Å3_per_atom": 14.99, "magnetic_order": "none", "dimensions_of_bonding": 3, "is_polar": false, "nearest_neighbours_Å": {"O–O": 1.48, "Nb–O": 2.0, "K–O": 2.67}, "neighbours": {"K1": "8 O (4 at 2.75 and 4 at 2.77 Å)", "K2": "12 O (4 at 2.67, 4 at 3.01 and 4 at 3.22 Å)", "Nb": "8 O (4 at 2.00 and 4 at 2.06 Å)", "O1": "1 O at 1.48 Å, 1 Nb at 2.00 Å (O–O–Nb 70°) and 3 K (2 at 2.67 and 1 at 2.75 Å)", "O2": "1 O at 1.48 Å, 1 Nb at 2.06 Å (O–O–Nb 67°) and 5 K (1 at 2.77, 2 at 3.01 and 2 at 3.22 Å)"}, "shortest_distances_of_other_pairs_Å": {"K–K": 3.87, "K–Nb": 3.87}, "lowest_mixture_of_other_formulas": [{"formula": "KO2", "space_group": "Immm", "share_of_atoms": 0.5, "formation_energy_eV_per_atom": -0.945, "structure_is_by_analogy": true}, {"formula": "KNbO3", "space_group": "R3m", "share_of_atoms": 0.417, "formation_energy_eV_per_atom": -2.777, "structure_is_from": "the Materials Project"}, {"formula": "O2", "space_group": "C2/m", "share_of_atoms": 0.083, "formation_energy_eV_per_atom": -0.028, "structure_is_from": "the Materials Project"}], "energy_above_that_mixture_meV_per_atom": 95}, "measured": ["The measured highest Raman-active phonon that isn't an LO mode is 840 cm⁻¹, at room temperature, by Raman scattering, on a powder (Haxhillazi, thesis, 2003)."], "notes_on_the_results": {"notes": ["The relaxed crystal is itself among the listed phases, one from the Materials Project, and the Materials Project or the COD lists a sample in its space group.", "No moments survive from a start with parallel spins.", "The band gap is indirect, from the zone-boundary point k = (0.5, 0.5, 0) to the zone-boundary point k = (0, 0, 1). The least direct gap lies at the zone-boundary point k = (0, 0, 1). Here k is in the reciprocal axes of the conventional cell."]}, "run_times": {"relaxation_and_ground_state": ["r²SCAN single point, 2 runs (12 atoms): 8 s (6×6×6 k-mesh) and 10 s (75 k-points, spin-polarised) on 4 vCPUs (Intel Xeon 6975P-C).", "r²SCAN relaxation (12 atoms, 75 k-points, 5 steps): 10 s on 4 vCPUs (Intel Xeon 6975P-C).", "r²SCAN single point with band energies, 3 runs (12 atoms, 75 k-points): from 10 s (bands at 21 k-points) to 17 s (bands at 59 k-points) on 4 vCPUs (Intel Xeon 6975P-C), summing to 38 s.", "Together these used 4.4 vCPU-minutes."]}}